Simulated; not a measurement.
{"formula": "Cs2PtCl6", "space_group": "Fm-3m", "property": "Seebeck coefficient against doping and temperature", "of": {"carriers": "holes"}, "method": {"name": "Boltzmann equation at a constant relaxation time, on HSE06's bands with spin–orbit coupling, as our own script fitted them to its levels and r²SCAN's", "program": "The DFT code and BoltzTraP2 26.3.1", "known_error": "In our only tests with gaps over 1 eV in r²SCAN, on three oxides and TiCoSb, whose gaps reach 2.2 eV, it fell short of all 14 measured coefficients, typically by a third."}, "notes": ["BoltzTraP2 interpolated the bands from 32 k-points that symmetry leaves distinct, and misses further points near the edges by about 1 meV.", "Each mass is that of one parabolic band with as many holes and the same conductivity or Seebeck coefficient.", "While one sign of carrier conducts, the coefficient depends on how the relaxation time changes with energy, and not on its length. The second set of values has scattering in proportion to the density of states, which in doped crystals missed measurements by more, nearly always falling short, and sometimes had the wrong sign.", "Doping only moves the Fermi level in the static crystal's bands, which is crude at 10²¹ per cm³. Phonon drag and polarons are left out, and whether the crystal can be so doped or so heated isn't calculated.", "The remaining notes are on the crystal's structure and ground state.", "In our tests on compounds of Rh, Ir, Pd, Pt or Au with oxygen or a halogen, the gap in r²SCAN+rVV10 was typically 30 to 50% narrower than HSE06's, which may itself be too wide.", "With spin–orbit coupling a gap in r²SCAN+rVV10 is usually too narrow, so it needn't be nearer the real one than the gap without."], "caution": "Some of these results are doubtful; see the notes after them.", "structure": {"cell": {"a": 10.134}, "sites": [["Cs", "8c", 0.25, 0.25, 0.25], ["Pt", "4a", 0, 0, 0], ["Cl", "24e", 0.2307, 0, 0]], "relaxed_in": "r²SCAN+rVV10", "starting_structure": "a measured one from the Crystallography Open Database"}, "values": {"net_doping_per_cm3": [1e+18, 1e+19, 1e+20, 1e+21], "seebeck_coefficient_microvolt_per_K": {"300 K": [746, 548, 350, 150], "600 K": [773, 575, 376, 171], "900 K": [801, 603, 404, 204]}, "seebeck_coefficient_with_scattering_by_density_of_states_microvolt_per_K": {"300 K": [717, 519, 322, 138], "600 K": [779, 580, 382, 184], "900 K": [807, 609, 411, 212]}, "conductivity_over_relaxation_time_1e18_per_ohm_m_s": {"300 K": [0.0037, 0.036, 0.36, 3.2], "600 K": [0.0023, 0.023, 0.23, 2.0], "900 K": [0.0017, 0.017, 0.17, 1.5]}, "fermi_level_below_the_valence_band_top_eV": {"300 K": [-0.17, -0.11, -0.05, 0.01], "600 K": [-0.39, -0.28, -0.16, -0.03], "900 K": [-0.62, -0.45, -0.27, -0.08]}, "conductivity_mass_in_electron_masses": {"300 K": [7.7, 7.7, 7.8, 8.9], "600 K": [12, 12, 12, 14], "900 K": [17, 17, 17, 18]}, "seebeck_mass_in_electron_masses": {"300 K": [7.1, 7.1, 7.0, 6.1], "600 K": [4.4, 4.4, 4.3, 3.7], "900 K": [3.6, 3.6, 3.6, 3.3]}, "highest_power_factor_over_relaxation_time_1e10_W_per_m_K2_s": {"300 K": 7.7, "600 K": 6.1, "900 K": 6.3}, "doping_at_that_power_factor_per_cm3": {"300 K": 6e+20, "600 K": 7e+20, "900 K": 1e+21}, "seebeck_coefficient_at_that_power_factor_microvolt_per_K": {"300 K": 190, "600 K": 203, "900 K": 204}, "gap_of_these_bands_eV": 3.17}, "ground_state": {"method": "r²SCAN+rVV10", "program": "dft", "energy_above_hull_meV_per_atom": 0, "magnetic_order": "none"}, "notes_on_the_results": {"notes": ["The holes are so heavy that they may hop rather than move in bands, which the calculation assumes.", "The bands are r²SCAN's, corrected by a fit to HSE06's own levels at 33 k-points. Near the edges the fit misses a point that is left out of it by about 7 meV, on average.", "The bands have a gap of 3.17 eV, against a gap of 2.04 eV in r²SCAN with spin–orbit coupling.", "Within 0.3 eV of their top, the valence bands have maxima at X (3 valleys) and at Γ (one valley, shared by 2 bands, 0.27 eV lower). Valleys with a barrier of under 15 meV between them count as one.", "The highest power factor is sought among the dopings of 10¹⁷ to 10²¹ per cm³ that give the coefficient the carriers' own sign, and leave the Fermi level within 0.5 eV of the gap. At 900 K it is still rising at one of those limits."]}, "run_times": {"this_property": ["r²SCAN single point, 2 runs (9 atoms): 5 s (4×4×4 k-mesh) and 8 s (6×6×6 k-mesh) on 4 vCPUs (AMD EPYC).", "r²SCAN single point with band energies, 2 runs (9 atoms, 4×4×4 k-mesh): 4 s (bands at 3 k-points) and 10 s (bands at 20 k-points) on 4 vCPUs (AMD EPYC).", "r²SCAN+SOC single point with band energies, 2 runs (9 atoms, 4×4×4 k-mesh): 9 s (bands at 16 k-points) and 20 s (bands at 36 k-points) on 16 vCPUs (AMD EPYC).", "r²SCAN+SOC single point with band energies (9 atoms, 4×4×4 k-mesh, bands at 3 k-points): 11 s on 4 vCPUs (AMD EPYC).", "Gaussian-process model of a hybrid's correction to the bands, 3 runs: 1 to 2 s each on 4 vCPUs (AMD EPYC), summing to 5 s.", "HSE06+SOC single point with band energies, 2 runs (9 atoms, 16 k-points, light settings): 32 s (bands at 2 k-points) and 71 s (bands at 28 k-points) on 16 vCPUs (AMD EPYC).", "BoltzTraP2, band interpolation and Boltzmann transport (9 atoms, 14 bands, 32 irreducible k-points): 7 s on 4 vCPUs (AMD EPYC).", "BoltzTraP2, band interpolation and search for valleys (9 atoms, 14 bands, 32 irreducible k-points): 2 s on 4 vCPUs (AMD EPYC).", "Together these used 39 vCPU-minutes."]}}